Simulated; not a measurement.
{"series": "Films of Al5W (space group P6_322) with diffuse faces", "what_changes": "the face and the current's direction", "about": "These values are gathered from the members' own records, and the series may have further members that aren't given here. A pair of members is compared in the methods that have both. The methods disagree on it if two put it in opposite orders, each by more than any stated margin, and it's otherwise too close to tell if one is within that margin. Signs are counted likewise. A percentage is null where the mean size is within the margin. Agreement between methods doesn't show that they're right.", "quantities": [{"quantity": "the resistivity at 10 nm and 295 K, in µΩ cm", "methods_and_checks": ["Plane-wave PAW DFT, on perfect crystals, each at its functional's own 0 K lattice. Each film or square line is a flawless single crystal at 295 K, with the bulk's bands, and with walls that are assumed to scatter every electron diffusely. Grain boundaries, liners, surface states and confinement are left out, so the narrowest widths only show that model's limit. It's solved in the relaxation-time approximation, in which each state takes the transport time of the nearest patch of the Fermi surface in the bulk's full Boltzmann solution for scattering by phonons. A mean is over 192 evenly spread orientations, as for long grains in series. This model passed its lab check on elemental metals' films. With diffuse faces the main method differed from 16 measured rises in resistivity of thin single-crystal films, of 6 elemental metals and nearly all from one laboratory, by 39% on average (12 too low), where our limit for passing is 50%, and gave about half of the one magnet's. It differed from 12 less certain values by a factor of 1.5 on average. An earlier study of this model missed a stricter limit on more films. Lines are unchecked. No compound has a firm check. The indices count a conventional cell whose a, b and c are 4.87, 4.87 and 8.83 Å."], "members": [{"member": "(0001), with the current along [11-20]", "r²SCAN": 20.2, "PBEsol": 20.3, "RPBE": 21.4, "r²SCAN with spin–orbit coupling": 19.7}, {"member": "(0001), with the current at right angles to [11-20]", "r²SCAN": 20.2, "PBEsol": 20.3, "RPBE": 21.4, "r²SCAN with spin–orbit coupling": 19.7}, {"member": "(10-10), with the current along [-12-10]", "r²SCAN": 18.7, "PBEsol": 19.1, "RPBE": 20.3, "r²SCAN with spin–orbit coupling": 18.5}, {"member": "(10-10), with the current at right angles to [-12-10]", "r²SCAN": 30.6, "PBEsol": 32.4, "RPBE": 35.0, "r²SCAN with spin–orbit coupling": 32.7}, {"member": "(11-20), with the current along [1-100]", "r²SCAN": 21.8, "PBEsol": 22.0, "RPBE": 23.1, "r²SCAN with spin–orbit coupling": 21.6}, {"member": "(11-20), with the current at right angles to [1-100]", "r²SCAN": 30.5, "PBEsol": 32.4, "RPBE": 35.1, "r²SCAN with spin–orbit coupling": 32.9}, {"member": "(10-11), with the current along [-12-10]", "r²SCAN": 19.1, "PBEsol": 19.5, "RPBE": 20.6, "r²SCAN with spin–orbit coupling": 18.9}, {"member": "(10-11), with the current at right angles to [-12-10]", "r²SCAN": 25.1, "PBEsol": 26.8, "RPBE": 29.1, "r²SCAN with spin–orbit coupling": 26.8}], "agreement": {"margin": 0.2, "all methods": {"on_each_member's_sign": {"agree": 8, "disagree": 0}, "on_each_pair's_order": {"agree": 26, "disagree": 0, "too_close_to_tell": 2}}, "PBEsol against r²SCAN": {"on_each_member's_sign": {"agree": 8, "disagree": 0}, "on_each_pair's_order": {"agree": 26, "disagree": 0, "too_close_to_tell": 2}, "mean_difference": 0.825, "mean_absolute_difference_as_percent_of_the_mean_size": 3.5, "mean_absolute_difference_in_changes_between_members_as_percent_of_their_mean_size": 16.3}, "RPBE against r²SCAN": {"on_each_member's_sign": {"agree": 8, "disagree": 0}, "on_each_pair's_order": {"agree": 26, "disagree": 0, "too_close_to_tell": 2}, "mean_difference": 2.48, "mean_absolute_difference_as_percent_of_the_mean_size": 10.6, "mean_absolute_difference_in_changes_between_members_as_percent_of_their_mean_size": 30.7}, "r²SCAN with spin–orbit coupling against r²SCAN": {"on_each_member's_sign": {"agree": 8, "disagree": 0}, "on_each_pair's_order": {"agree": 26, "disagree": 0, "too_close_to_tell": 2}, "mean_difference": 0.575, "mean_absolute_difference_as_percent_of_the_mean_size": 4.2, "mean_absolute_difference_in_changes_between_members_as_percent_of_their_mean_size": 24.9}}}]}